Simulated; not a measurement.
{"reaction": "Ru(hfac)2 → Ru(hfac) + hfac", "what": "Loss of hfac from bis(hexafluoroacetylacetonato)ruthenium as a radical, in the gas", "ligands": {"hfac": "hexafluoroacetylacetonato"}, "about": "Each species is calculated as one uncharged molecule in vacuum, in its lowest form found, whatever its form in a real solid, liquid or vapour. Molecules are chosen to fill series, and some have never been made.", "series": ["Loss of hfac from M(hfac)2 as a radical, in the gas", "Loss of X from RuX2 as a radical, in the gas"], "method": {"program": "The DFT code, in Gaussian basis sets, with all electrons and scalar relativity (X2C).", "structures": "Shapes, conformers and spins were searched with the learned potential OrbMol-v2. The lowest few of each spin were then relaxed in PBE0-D3(BJ), which also gave the harmonic vibrations. That used x2c-TZVPPall on C and H, and the energies' basis on other atoms.", "energies": "Single points on those structures, each with a search for lower electronic states, in x2c-TZVPPall (quadruple zeta from K on) with added diffuse functions, and with no counterpoise correction. Open shells are unrestricted, and so is a singlet where that lowers it. Each species has the spin that is lowest in ωB97M-V, which is the main method. ωB97M(2) is a double hybrid. Its second-order term can fail badly for a partly filled d shell, above all in the first row.", "thermal_terms": "An ideal gas at 1 bar, of rigid rotors with PBE0-D3(BJ)'s unscaled harmonic vibrations. The entropy of modes under about 100 cm⁻¹ is damped by Grimme's formula. Only one conformer counts, so entropies and free energies of floppy molecules are rough. All the methods share these terms, and the spin–orbit shift.", "charges_and_bond_orders": "Intrinsic charges and spin populations come from the DFT code's own form of intrinsic atomic orbitals, and bond orders are Wiberg–Mayer indices in similar orbitals.", "spin_orbit_coupling": "Its shift is that of self-consistent two-component PBE0, in a triple-zeta basis with spin–orbit core potentials on heavy atoms. A light degenerate radical has its first-order lowering instead, and a free F, Cl or Br atom has its hydride's shift plus that lowering (an atom's from the DFT code's built-in PBE atom)."}, "check_against_measurements": "This reaction counts as unchecked, as the check had too few cases like it. On 30 measured transition metals' bond enthalpies (nearly all to F, Cl or methyl, and none of them to Zr or Hf), ωB97M-V is off by a mean of 18 kJ/mol (4.8%), and passes the marks that were set beforehand.", "check_of_the_search": "Of 139 random reactions that were searched again, with 2.5 times the effort and other random starts, 0 of 263 species and 2 of 32 saddles came out over 4 kJ/mol lower. The largest fall in a barrier was 41 kJ/mol (13%). The reaction enthalpies moved by a mean of 0.1 kJ/mol (0.04%). That leaves out 1 whose repeat hadn't ended.", "doubts": ["Some of these results are doubtful; see the notes after them."], "products_less_reactants": {"enthalpy_at_298_K_kJ_per_mol": {"ωB97M-V": 441.3, "PBE0-D3(BJ)": 450.3, "r²SCAN-D4": 465.4, "ωB97M(2)": 456.1}, "agreement": "The 4 values agree on its sign. They span 24 kJ/mol, or 5% of ωB97M-V's.", "its_parts_kJ_per_mol": {"ωB97M-V electronic energy": 454.1, "spin–orbit shift": -1.2, "PBE0-D3(BJ) zero-point energy": -12.4, "heating to 298 K": 0.7}, "PBE0-D3(BJ)_entropy_at_298_K_J_per_mol_K": 228, "ωB97M-V_Gibbs_energy_at_1_bar_kJ_per_mol": {"298 K": 373, "500 K": 324, "700 K": 275}, "D3(BJ)_dispersion's_part_of_PBE0's_value_kJ_per_mol": 14.3}, "the_broken_bond_in_PBE0-D3(BJ)": {"ligand": "hfac", "binds": "by 2 of its 2 possible donor atoms", "distances_Å": {"Ru–O": [1.999, 1.999]}, "sum_of_those_bonds'_orders": 0.89, "ligand's_intrinsic_charge_e": -0.53, "ligand's_Bader_charge_e": -0.67, "electronic_energy_to_part_the_unrelaxed_fragments_kJ_per_mol": 511, "their_relaxation_afterwards_kJ_per_mol": {"the rest": -11, "the ligand": -37}}, "ceilings_on_the_rate": {"method": "A rough ceiling, as no path was searched: the equilibrium constant, times the rate at which the two products would rejoin if every collision of hard spheres 5 Å across did so, and at most kT/h. A barrier to rejoining, a change of spin or the need to line up makes the real rate lower, perhaps by powers of ten. It's the forward rate alone, in the high-pressure limit, so a small molecule at a reactor's pressure can be far slower, and a surface far faster. The rates aren't checked against measurements, and an error of 10 kJ/mol changes one 8-fold at 300 °C. The methods share their entropies, whose error can be tenfold too, and isn't in the spread.", "200 °C": {"log10_of_the_rate_per_s": {"ωB97M-V": -27.0, "PBE0-D3(BJ)": -28.0, "r²SCAN-D4": -29.6, "ωB97M(2)": -28.6}, "spread_across_methods_in_powers_of_ten": 2.7, "in_ωB97M-V": {"set_by": "the products' parting", "ΔH_kJ_per_mol": 440, "log10_of_the_prefactor_of_exp(−ΔH/RT)_per_s": 21.6}}, "300 °C": {"log10_of_the_rate_per_s": {"ωB97M-V": -18.4, "PBE0-D3(BJ)": -19.2, "r²SCAN-D4": -20.6, "ωB97M(2)": -19.8}, "spread_across_methods_in_powers_of_ten": 2.2, "in_ωB97M-V": {"set_by": "the products' parting", "ΔH_kJ_per_mol": 439, "log10_of_the_prefactor_of_exp(−ΔH/RT)_per_s": 21.6}}, "400 °C": {"log10_of_the_rate_per_s": {"ωB97M-V": -12.4, "PBE0-D3(BJ)": -13.1, "r²SCAN-D4": -14.3, "ωB97M(2)": -13.6}, "spread_across_methods_in_powers_of_ten": 1.9, "in_ωB97M-V": {"set_by": "the products' parting", "ΔH_kJ_per_mol": 438, "log10_of_the_prefactor_of_exp(−ΔH/RT)_per_s": 21.6}}}, "species": [{"species": "Ru(hfac)2", "name": "bis(hexafluoroacetylacetonato)ruthenium", "formula": "C10H2F12O4Ru", "spin": "triplet", "⟨S²⟩_in_ωB97M-V": 2.009, "spins_tried": ["singlet", "triplet", "quintet"], "electronic_energies_of_other_low_spins_over_this_one_kJ_per_mol": {"singlet": {"ωB97M-V": 49.0, "PBE0-D3(BJ)": 57.4, "r²SCAN-D4": 56.2, "ωB97M(2)": 40.5}}, "starts_relaxed": {"by the learned potential": 102, "by DFT, until clearly higher": 10}, "in_PBE0-D3(BJ)": {"bonds_to_the_centre": [{"ligand": "hfac", "count": 2, "binds": "by 2 of its 2 possible donor atoms", "distances_Å": {"Ru–O": [1.999, 1.999]}, "sum_of_those_bonds'_orders": 0.89, "ligand's_intrinsic_charge_e": -0.53}], "angles_degrees": {"O–Ru–O": [88, 92, 180]}, "centre's_charge_e": {"intrinsic": 1.05, "Bader": 1.33}, "centre's_intrinsic_spin_population": 1.97, "dipole_moment_D": 0.01, "highest_filled_level_eV": -6.95, "orbital_gap_eV": 3.36, "zero_point_energy_kJ_per_mol": 356.6, "entropy_at_298_K_J_per_mol_K": 708, "strongest_harmonic_infrared_bands_[cm⁻¹,km/mol]": [[1208, 980], [1240, 960], [1284, 907], [1507, 354], [1637, 340]], "atoms_Å": "Ru 0.000 0.000 0.000; F -2.680 2.737 -2.649; C -1.910 1.886 -3.323; F -0.859 2.555 -3.793; F -2.609 1.432 -4.363; C -1.442 0.755 -2.399; O -0.775 1.178 -1.416; C -1.779 -0.557 -2.712; C -1.401 -1.644 -1.934; C -1.825 -3.053 -2.365; F -2.531 -3.045 -3.495; F -0.751 -3.816 -2.555; F -2.573 -3.615 -1.416; O -0.725 -1.648 -0.869; H -2.361 -0.739 -3.600; F 0.746 3.811 2.567; C 1.823 3.054 2.365; F 2.561 3.622 1.413; F 2.537 3.045 3.490; C 1.401 1.644 1.933; O 0.726 1.647 0.868; C 1.780 0.557 2.711; C 1.443 -0.755 2.398; C 1.909 -1.886 3.323; F 2.665 -2.747 2.646; F 0.857 -2.543 3.806; F 2.623 -1.434 4.354; O 0.775 -1.178 1.416; H 2.363 0.739 3.599"}}, {"species": "Ru(hfac)", "name": "(hexafluoroacetylacetonato)ruthenium", "formula": "C5HF6O2Ru", "spin": "doublet", "⟨S²⟩_in_ωB97M-V": 0.76, "spins_tried": ["doublet", "quartet", "sextet"], "electronic_energies_of_other_low_spins_over_this_one_kJ_per_mol": {"quartet": {"ωB97M-V": 7.3, "PBE0-D3(BJ)": 8.6, "r²SCAN-D4": 19.5, "ωB97M(2)": 22.5}}, "starts_relaxed": {"by the learned potential": 38, "by DFT, until clearly higher": 6}, "in_PBE0-D3(BJ)": {"bonds_to_the_centre": [{"ligand": "hfac", "count": 1, "binds": "by 2 of its 2 possible donor atoms", "distances_Å": {"Ru–O": [1.927, 1.927]}, "sum_of_those_bonds'_orders": 1.31, "ligand's_intrinsic_charge_e": -0.58}], "angles_degrees": {"O–Ru–O": [99]}, "centre's_charge_e": {"intrinsic": 0.58, "Bader": 0.79}, "centre's_intrinsic_spin_population": 1.1, "dipole_moment_D": 2.97, "highest_filled_level_eV": -6.16, "orbital_gap_eV": 3.64, "zero_point_energy_kJ_per_mol": 177.1, "entropy_at_298_K_J_per_mol_K": 476, "strongest_harmonic_infrared_bands_[cm⁻¹,km/mol]": [[1187, 510], [1220, 231], [1231, 346], [1284, 459], [1367, 207]], "atoms_Å": "Ru 0.000 0.000 0.000; F -2.227 -2.619 -3.859; C -1.689 -1.443 -3.533; F -2.612 -0.501 -3.741; F -0.678 -1.211 -4.375; C -1.203 -1.408 -2.090; O -0.689 -0.287 -1.776; C -1.350 -2.532 -1.284; C -0.948 -2.626 0.044; C -1.170 -3.923 0.811; F -1.759 -4.859 0.066; F -0.008 -4.418 1.244; F -1.942 -3.710 1.881; O -0.387 -1.731 0.753; H -1.813 -3.400 -1.724"}}, {"species": "hfac", "name": "the neutral radical of the hexafluoroacetylacetonato ligand", "formula": "C5HF6O2", "smiles": "[O]C(=CC(=O)C(F)(F)F)C(F)(F)F", "spin": "doublet", "⟨S²⟩_in_ωB97M-V": 0.775}], "notes_on_the_results": {"doubts": ["In ωB97M-V the quartet of Ru(hfac) is only 7 kJ/mol higher, which is too little to be sure of its spin."]}, "run_times": ["search over shapes, conformers and spins, with the learned potential OrbMol-v2, 3 runs (14 to 29 atoms): 67 to 554 s each on 4 vCPUs (AMD EPYC).", "PBE0-D3(BJ) relaxations and vibrations, in the DFT code (29 atoms): 14,622 s on 16 vCPUs (AMD EPYC).", "single points in four functionals, with PBE0's charges and bond orders, in the DFT code, 2 runs (29 atoms): 1,561 to 2,665 s each on 16 vCPUs (AMD EPYC).", "PBE0-D3(BJ) relaxations and vibrations, in the DFT code, 2 runs (14 to 15 atoms): 222 to 4,227 s each on 8 vCPUs (AMD EPYC).", "single points in four functionals, with PBE0's charges and bond orders, in the DFT code, 3 runs (14 to 15 atoms): 73 to 931 s each on 8 vCPUs (AMD EPYC).", "PBE0 single points without and with spin–orbit coupling, in the DFT code (29 atoms): 412 s on 16 vCPUs (AMD EPYC).", "PBE0 single points without and with spin–orbit coupling, in the DFT code, 2 runs (14 to 15 atoms): 154 to 352 s each on 8 vCPUs (AMD EPYC).", "PBE0-D3(BJ) single points of the two unrelaxed fragments, in the DFT code (15 atoms): 48 s on 16 vCPUs (Intel Xeon)."]}